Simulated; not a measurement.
{"material": "amorphous SiO₂/largely crystalline HfO₂ with an oxide layer of 75% Li and 25% V", "family": "dipole layers between amorphous silica and largely crystalline hafnia", "design": {"dopant": "V", "codopant": "Li", "share": 75}, "added_cations_1e14_per_cm2": {"Li": 5.44, "V": 1.81}, "method": "Learned potentials made this structure. NEP89 quenched the two films, and PET-MAD relaxed them, and then, with every mass set to 25 u, melted the middle of the stack at 5000 K, held it at 3200 K for 4.5 ps, cooled it to 1400 K in 9 ps and then to 100 K, and relaxed it. r²SCAN at 500 eV (PAW, Γ point, dipole correction) then relaxed it for up to 12 steps, towards 0.12 eV/Å. Atoms tagged 0 stayed where the potentials put them, and those tagged 2 moved as one body. The undoped stacks' and crystalline oxides' values were calculated beforehand in the DFT code, with the same PAW files. A threshold shift is the vacuum step of a blank, which is the same stack with a layer of HfO₂, less this stack's.", "check_against_measurements": "This method missed its check: for six elements, differences between mean shifts were 0.32 V off, where 0.25 was allowed and predicting no change gives 0.44. That supports a large change's direction, and not its size. The other quantities are unchecked. No measured shift was compared for Li. No measured shift was compared for V.", "limits": "There is no silicon channel, gate metal or fixed charge, and the layer was put at the interface by hand. The potentials have no explicit long-range electrostatics. PET-MAD's energies favour large dipoles more than r²SCAN's do, so it probably exaggerates differences between layers. The slab's free faces can set its gap. The melt's height is fixed by an assumed volume for each oxide, which the added thickness mostly repeats.", "note": "This is one small glass. Its step scatters from glass to glass by 0.6 to 1.2 V, depending on the layer, so only the mean of many is a prediction. A state's shares are as the DFT code divides it among the atoms, and another division would give other shares.", "zero_of_the_shifts": "The blank only adds HfO₂ to HfO₂, which should shift nothing, yet its vacuum step lies 0.26 ± 0.05 V from that of the stack with no layer, for an unknown cause. So the zero of these shifts is unsure by about that much, and those from the blank were mostly more negative than the measured ones.", "threshold_shift_of_all_cells_V": {"mean": -0.813, "standard_error": 0.087, "cells": 126, "mean_from_the_stack_with_no_layer": -0.547}, "r2SCAN": {"vacuum_step_hafnia_less_silica_eV": -0.912, "slab_gap_eV": 2.265, "highest_filled_state_shares": {"O": 0.93, "Si": 0.04, "Hf": 0.01, "Li": 0.02, "V": 0.0}, "lowest_empty_state_shares": {"O": 0.26, "Si": 0.0, "Hf": 0.04, "Li": 0.01, "V": 0.7}, "threshold_shift_V": -0.647, "largest_force_left_eV_per_angstrom": 0.082, "dopants": {"Li": {"effective_coordination_number": 3.15, "oxygen_bond_angstrom": 1.923, "share_of_its_oxygens_on_Si": 0.5, "share_of_its_oxygens_on_Hf": 0.5}, "V": {"effective_coordination_number": 3.83, "oxygen_bond_angstrom": 1.702, "share_of_its_oxygens_on_Si": 0.38, "share_of_its_oxygens_on_Hf": 0.38}}, "Si_O_Si_bridges": 42, "oxygens_on_one_Si": 12, "O_O_bonds": 0}, "structure_from_the_learned_potentials": {"cell_angstrom": [10.5, 10.5, 28.0], "elements": "O O Si O O O O Si Si O O Si O O O Si O O Si Si Si O O Si O O O Si O O Si Si O O O O O Si Si O O O Si Si O O Si O O Si O O O O O O O O O Si O Si Si O O O O Si Si O O Si O Hf O Hf O Hf Hf O O Hf Hf O O O O Hf O O O O O O O Hf O Hf O Hf O Hf O O Hf O O Hf O O O Hf O Hf O O O O O Hf O O O Hf O O O O Hf Hf O Hf Hf Hf O O O Hf O O O O O Hf O Li V Li Li O O O Li O O O V Li Li O", "tags": "0111010001010011100100100000110011000100101011101110101000011010111101111122111211212222112221121111121221112222222211111211121212211212222112221111111111111111", "positions_angstrom": [[2.293, 9.936, 7.124], [7.85, 0.491, 9.916], [7.543, 8.145, 14.189], [1.927, 5.833, 13.109], [10.026, 10.475, 7.329], [9.287, 8.279, 10.859], [7.614, 9.796, 6.021], [3.198, 8.731, 6.53], [0.568, 2.601, 8.597], [3.102, 10.354, 11.876], [9.346, 1.275, 5.233], [4.582, 0.283, 12.054], [1.461, 1.271, 8.605], [9.196, 4.045, 5.364], [6.231, 3.144, 12.217], [6.517, 6.245, 9.711], [5.746, 9.553, 12.294], [6.15, 9.936, 8.176], [1.002, 10.329, 8.024], [7.643, 2.715, 12.983], [3.392, 6.002, 7.406], [3.493, 7.612, 7.683], [8.305, 3.976, 13.685], [0.441, 7.893, 5.73], [5.853, 1.203, 6.215], [0.282, 7.858, 7.371], [1.754, 5.787, 7.473], [6.083, 5.442, 6.672], [8.089, 5.985, 10.123], [5.271, 0.703, 10.613], [0.398, 6.431, 8.182], [9.341, 2.633, 6.153], [5.726, 5.245, 10.693], [3.83, 3.595, 10.828], [2.081, 8.043, 5.458], [0.166, 2.857, 7.055], [4.703, 9.292, 6.048], [2.923, 4.427, 9.757], [6.062, 10.117, 6.56], [10.09, 9.16, 5.148], [8.692, 9.19, 13.934], [6.029, 2.026, 8.675], [3.219, 5.359, 14.034], [9.2, 10.286, 5.924], [0.854, 9.373, 9.35], [1.53, 3.718, 9.287], [0.198, 9.139, 10.791], [9.614, 5.577, 7.586], [10.145, 0.123, 11.272], [5.078, 4.181, 11.749], [9.792, 2.289, 9.545], [6.267, 6.156, 8.115], [1.238, 8.105, 11.64], [4.55, 5.86, 6.205], [4.095, 7.499, 12.227], [10.116, 6.56, 5.218], [7.469, 5.895, 5.898], [5.995, 3.833, 6.676], [8.076, 2.392, 7.133], [6.299, 0.588, 9.388], [4.875, 1.038, 13.477], [9.087, 5.544, 6.009], [9.107, 1.258, 10.586], [3.85, 4.76, 8.376], [6.328, 8.921, 15.038], [4.473, 4.922, 13.065], [2.387, 5.776, 10.56], [1.408, 6.43, 11.708], [6.465, 2.39, 7.158], [8.691, 2.152, 11.845], [0.175, 6.558, 9.708], [9.383, 6.68, 10.708], [4.921, 10.338, 16.834], [7.991, 0.53, 18.628], [4.655, 0.555, 20.842], [8.147, 1.816, 22.421], [3.441, 6.622, 15.033], [1.214, 5.784, 18.765], [2.759, 3.25, 16.718], [6.393, 2.968, 22.85], [6.273, 4.734, 19.12], [6.3, 8.763, 17.112], [9.894, 4.402, 21.319], [6.103, 1.838, 18.758], [4.655, 5.804, 20.837], [9.9, 0.526, 22.795], [1.144, 0.56, 20.838], [4.649, 7.064, 22.418], [2.709, 1.509, 15.59], [2.644, 6.933, 17.939], [9.903, 8.217, 22.848], [8.151, 8.532, 21.035], [4.652, 8.531, 21.03], [6.011, 2.493, 15.929], [8.48, 4.774, 16.752], [4.648, 1.817, 22.421], [2.426, 9.301, 14.647], [4.535, 5.705, 18.643], [1.171, 4.551, 17.068], [6.006, 0.744, 15.061], [1.482, 9.765, 16.945], [1.145, 1.817, 22.42], [2.875, 4.62, 19.257], [1.144, 3.284, 21.028], [1.147, 7.068, 22.415], [2.919, 9.864, 19.237], [10.127, 6.885, 18.516], [9.222, 6.726, 16.708], [6.404, 0.526, 22.793], [4.647, 3.278, 21.026], [2.897, 5.775, 22.78], [9.9, 9.654, 21.322], [8.143, 5.81, 20.838], [2.896, 4.398, 21.316], [8.145, 3.283, 21.03], [1.139, 5.808, 20.835], [0.641, 1.928, 17.388], [8.36, 2.392, 17.986], [8.012, 7.938, 17.659], [2.258, 7.785, 16.12], [5.241, 7.233, 17.642], [2.898, 8.214, 22.846], [3.032, 1.801, 18.291], [4.528, 0.551, 18.681], [10.153, 4.311, 19.234], [6.398, 5.775, 22.794], [7.636, 0.03, 16.738], [6.398, 8.216, 22.852], [1.28, 0.464, 18.631], [6.403, 9.65, 21.324], [8.155, 0.559, 20.839], [9.934, 3.505, 17.523], [6.54, 3.382, 17.605], [6.396, 4.401, 21.32], [6.375, 9.752, 19.105], [9.895, 2.968, 22.848], [2.898, 0.525, 22.788], [8.149, 7.064, 22.422], [2.896, 2.966, 22.846], [0.212, 0.558, 14.709], [9.869, 10.28, 19.069], [1.15, 8.534, 21.024], [9.894, 5.776, 22.79], [2.901, 9.65, 21.321], [2.806, 4.08, 14.907], [2.703, 8.871, 12.755], [1.675, 0.176, 15.382], [8.448, 7.182, 19.425], [9.866, 4.759, 13.29], [8.022, 6.873, 15.086], [6.084, 7.731, 10.183], [7.567, 1.392, 13.954], [9.036, 10.332, 15.429], [10.258, 5.961, 11.908], [6.885, 7.274, 12.928], [4.523, 4.206, 17.25], [5.618, 7.929, 11.897], [7.512, 5.074, 14.861], [9.34, 0.255, 13.185], [0.468, 7.171, 15.823]]}, "structure_after_r2SCAN": {"cell_angstrom": [10.5, 10.5, 28.0], "elements": "O O Si O O O O Si Si O O Si O O O Si O O Si Si Si O O Si O O O Si O O Si Si O O O O O Si Si O O O Si Si O O Si O O Si O O O O O O O O O Si O Si Si O O O O Si Si O O Si O Hf O Hf O Hf Hf O O Hf Hf O O O O Hf O O O O O O O Hf O Hf O Hf O Hf O O Hf O O Hf O O O Hf O Hf O O O O O Hf O O O Hf O O O O Hf Hf O Hf Hf Hf O O O Hf O O O O O Hf O Li V Li Li O O O Li O O O V Li Li O", "tags": "0111010001010011100100100000110011000100101011101110101000011010111101111122111211212222112221121111121221112222222211111211121212211212222112221111111111111111", "positions_angstrom": [[2.293, 9.936, 7.124], [7.832, 0.492, 9.91], [7.427, 8.155, 14.132], [1.874, 5.78, 13.052], [10.026, 10.475, 7.329], [9.264, 8.299, 10.815], [7.614, 9.796, 6.021], [3.198, 8.731, 6.53], [0.568, 2.601, 8.597], [3.014, 10.378, 11.798], [9.346, 1.275, 5.233], [4.493, 0.301, 12.002], [1.461, 1.271, 8.605], [9.196, 4.045, 5.364], [6.206, 3.153, 12.18], [6.485, 6.26, 9.71], [5.616, 9.54, 12.257], [6.15, 9.936, 8.176], [1.002, 10.329, 8.024], [7.604, 2.715, 12.954], [3.392, 6.002, 7.406], [3.493, 7.612, 7.683], [8.279, 3.972, 13.658], [0.441, 7.893, 5.73], [5.853, 1.203, 6.215], [0.282, 7.858, 7.371], [1.754, 5.787, 7.473], [6.083, 5.442, 6.672], [8.053, 6.01, 10.119], [5.232, 0.702, 10.581], [0.398, 6.431, 8.182], [9.341, 2.633, 6.153], [5.686, 5.264, 10.688], [3.803, 3.595, 10.823], [2.081, 8.043, 5.458], [0.166, 2.857, 7.055], [4.703, 9.292, 6.048], [2.907, 4.43, 9.749], [6.062, 10.117, 6.56], [10.09, 9.16, 5.148], [8.594, 9.175, 13.854], [6.029, 2.026, 8.675], [3.163, 5.347, 13.994], [9.2, 10.286, 5.924], [0.85, 9.372, 9.342], [1.518, 3.723, 9.278], [0.179, 9.152, 10.777], [9.614, 5.577, 7.586], [10.125, 0.133, 11.253], [5.046, 4.187, 11.736], [9.784, 2.288, 9.534], [6.267, 6.156, 8.115], [1.2, 8.106, 11.626], [4.55, 5.86, 6.205], [3.961, 7.498, 12.155], [10.116, 6.56, 5.218], [7.469, 5.895, 5.898], [5.995, 3.833, 6.676], [8.076, 2.392, 7.133], [6.283, 0.587, 9.384], [4.791, 1.071, 13.411], [9.087, 5.544, 6.009], [9.087, 1.262, 10.571], [3.85, 4.76, 8.376], [6.224, 8.948, 14.969], [4.444, 4.932, 13.049], [2.364, 5.789, 10.522], [1.374, 6.432, 11.672], [6.465, 2.39, 7.158], [8.66, 2.154, 11.825], [0.155, 6.562, 9.702], [9.354, 6.699, 10.692], [4.823, 10.371, 16.755], [7.888, 0.548, 18.547], [4.548, 0.59, 20.762], [8.04, 1.852, 22.341], [3.347, 6.625, 14.975], [1.106, 5.793, 18.685], [2.653, 3.258, 16.666], [6.286, 3.003, 22.77], [6.167, 4.765, 19.04], [6.188, 8.779, 17.042], [9.786, 4.438, 21.239], [6.006, 1.862, 18.689], [4.547, 5.84, 20.757], [9.793, 0.562, 22.716], [1.036, 0.596, 20.758], [4.542, 7.1, 22.338], [2.595, 1.512, 15.526], [2.528, 6.951, 17.864], [9.795, 8.253, 22.768], [8.043, 8.568, 20.955], [4.544, 8.567, 20.95], [5.916, 2.525, 15.859], [8.377, 4.792, 16.686], [4.54, 1.852, 22.341], [2.319, 9.308, 14.576], [4.423, 5.72, 18.565], [1.069, 4.559, 16.981], [5.913, 0.774, 15.013], [1.381, 9.768, 16.873], [1.037, 1.853, 22.34], [2.763, 4.637, 19.175], [1.036, 3.32, 20.949], [1.039, 7.103, 22.335], [2.819, 9.885, 19.156], [10.01, 6.887, 18.453], [9.114, 6.743, 16.654], [6.296, 0.562, 22.713], [4.539, 3.314, 20.946], [2.789, 5.81, 22.701], [9.792, 9.69, 21.242], [8.035, 5.846, 20.758], [2.788, 4.433, 21.236], [8.037, 3.319, 20.951], [1.031, 5.843, 20.755], [0.546, 1.93, 17.312], [8.269, 2.403, 17.92], [7.912, 7.983, 17.585], [2.145, 7.789, 16.048], [5.131, 7.249, 17.557], [2.79, 8.25, 22.767], [2.939, 1.819, 18.224], [4.428, 0.572, 18.607], [10.056, 4.308, 19.144], [6.29, 5.81, 22.714], [7.535, 0.057, 16.656], [6.29, 8.252, 22.772], [1.174, 0.474, 18.556], [6.295, 9.686, 21.244], [8.048, 0.595, 20.76], [9.832, 3.513, 17.434], [6.449, 3.4, 17.546], [6.288, 4.437, 21.241], [6.261, 9.771, 19.015], [9.787, 3.004, 22.768], [2.79, 0.561, 22.709], [8.041, 7.1, 22.342], [2.789, 3.002, 22.766], [0.098, 0.552, 14.643], [9.765, 10.294, 18.996], [1.042, 8.57, 20.944], [9.786, 5.812, 22.711], [2.793, 9.686, 21.242], [2.745, 4.062, 14.852], [2.637, 8.901, 12.71], [1.567, 0.18, 15.317], [8.336, 7.225, 19.351], [9.859, 4.733, 13.248], [7.894, 6.891, 15.044], [6.01, 7.739, 10.152], [7.492, 1.391, 13.91], [8.94, 10.296, 15.376], [10.216, 5.973, 11.888], [6.754, 7.275, 12.888], [4.42, 4.222, 17.19], [5.492, 7.922, 11.854], [7.451, 5.086, 14.803], [9.231, 0.256, 13.141], [0.362, 7.174, 15.746]]}, "run_times": ["melt and quench of 2 cells with the learned potential PET-MAD, 64 runs (160 atoms): 2,052 to 5,844 s each on 4 vCPUs (AMD EPYC, Intel Xeon).", "r²SCAN relaxation, 127 runs (160 atoms): 99 to 671 s each on 16 vCPUs (AMD EPYC, Intel Xeon).", "HSE06 single point, 4 runs (160 atoms): 463 to 882 s each on 16 vCPUs (AMD EPYC, Intel Xeon)."]}